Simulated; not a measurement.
{"formula": "Y2O2Te", "space_group": "P6_3/mmc", "property": "relaxed structure and formation energy", "method": {"name": "r²SCAN", "program": "dft", "known_error": "On oxides and halides in our tests, it missed measured formation enthalpies by 0.07 eV per atom and volumes by 1% on average. Its competing phases and elements may have used any of our builds. Put on one zero, their energies agreed within 0.13 meV per atom in nine of ten, but about one magnetic run in fifty ended in another state."}, "notes": ["A learned potential took the relaxation's first steps, and DFT finished it. No distortion of lower symmetry was looked for, except any that an order of spins or orbitals brings, so the crystal may be unstable against one.", "The values with spin–orbit coupling rest on a further run, with no atom moved. All the others leave it out.", "The hull is built from a list of measured and predicted phases of these elements, in the same method. Most of those were relaxed by a learned potential and then loosely by DFT, which in a few left the potential's cell as it was.", "In our tests the cohesive energies of 22 transition metals missed by 0.4 eV per atom on average, and a compound carries its elements' errors in proportion.", "The formation energy is relative to hcp Y (ferromagnetic in r²SCAN, unlike the real metal; the moments lower that metal by about 40 meV per Y atom), O₂ molecules and trigonal Te.", "With spin–orbit coupling a gap in r²SCAN is usually too narrow, so it needn't be nearer the real one than the gap without."], "structure": {"cell": {"a": 3.906, "c": 14.388}, "sites": [["Y", "4f", "1/3", "2/3", 0.0973], ["O", "4f", "1/3", "2/3", 0.5597], ["Te", "2b", 0, 0, 0.25]], "relaxed_in": "r²SCAN", "before_relaxation": {"source": "a guess, made by putting other elements into another crystal's structure, and relaxing or resizing it with learned potentials", "space_group": "P6_3/mmc", "cell": {"a": 3.897, "c": 14.411}, "sites": [["Y", "4f", "1/3", "2/3", 0.0969], ["O", "4f", "1/3", "2/3", 0.56], ["Te", "2b", 0, 0, 0.25]]}}, "values": {"formation_energy_eV_per_atom": -3.173, "energy_above_hull_meV_per_atom": 82, "cohesive_energy_eV_per_atom": 6.41, "band_gap_eV": 1.09, "gap_is_direct": false, "least_direct_gap_eV": 1.13, "density_g_per_cm3": 5.89, "volume_Å3_per_atom": 19.01, "magnetic_order": "none", "formation_energy_with_spin_orbit_eV_per_atom": -3.17, "band_gap_with_spin_orbit_eV": 0.81, "least_direct_gap_with_spin_orbit_eV": 0.85, "dimensions_of_bonding": 3, "is_polar": false, "nearest_neighbours_Å": {"Y–O": 2.26, "Y–Te": 3.15}, "neighbours": {"Y": "4 O (1 at 2.26 and 3 at 2.32 Å) and 3 Te at 3.15 Å", "O": "4 Y (1 at 2.26 and 3 at 2.32 Å)", "Te": "6 Y at 3.15 Å"}, "shortest_distances_of_other_pairs_Å": {"Y–Y": 3.59}, "lowest_mixture_of_other_formulas": [{"formula": "Y2O3", "space_group": "Ia-3", "share_of_atoms": 0.667, "formation_energy_eV_per_atom": -3.871, "structure_is_from": "the Materials Project"}, {"formula": "Y2Te3", "space_group": "Fddd", "share_of_atoms": 0.333, "formation_energy_eV_per_atom": -1.698, "structure_is_from": "the Materials Project"}], "energy_above_that_mixture_meV_per_atom": -26}, "notes_on_the_results": {"notes": ["Through its 4 O and 3 Te, Y shares a face with 1 Y, edges with 9 Y, and corners with 6 Y.", "The crystal lies 82 meV per atom above another structure of this formula, one from the Materials Project in space group I4/mmm. That structure has a formation energy of −3.255 eV per atom and 19.2 Å³ per atom, and is listed with 5 atoms in its primitive cell. On its own mesh of k-points, that structure's gap is 1.4 eV in r²SCAN.", "The relaxed crystal is itself among the listed phases, one built by analogy with a form of Tm₂O₂Te.", "No moments survive from a start with parallel spins.", "The band gap is indirect, from Γ to K. The least direct gap lies at Γ.", "At its size, the gap in r²SCAN is typically 20 to 40% too narrow, by our tests, and can be under half the real one."]}, "run_times": {"relaxation_and_ground_state": ["The learned potential PET-MAD, first guess at the structure, which DFT may not use (10 atoms): 10 s on 4 vCPUs (AMD EPYC).", "r²SCAN single point, 3 runs (10 atoms): from 6 s (300 k-points) to 9 s (72 k-points, spin-polarised) on 4 vCPUs, summing to 21 s.", "r²SCAN relaxation (10 atoms, 128 k-points, 6 steps): 11 s on 4 vCPUs (Intel Xeon).", "r²SCAN single point with band energies, 2 runs (10 atoms, 72 k-points): 6 s (bands at 12 k-points) and 9 s (bands at 56 k-points) on 4 vCPUs.", "r²SCAN+SOC single point with band energies (10 atoms, 50 k-points, bands at 9 k-points): 19 s on 4 vCPUs (Intel Xeon).", "r²SCAN+SOC single point with band energies (10 atoms, 50 k-points, with a search for the band edges over many further k-points): 7 s on 16 vCPUs (AMD EPYC).", "Together these used 6.9 vCPU-minutes."]}}